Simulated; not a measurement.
{"formula": "US4Cl", "space_group": "P-1", "property": "band gap", "method": {"name": "HSE06, without phonons or spin–orbit coupling", "program": "dft", "known_error": "We have no test on such magnets, and in our tests on four magnetic dioxides of actinides HSE06 missed the measured gap by 0.3 eV on average."}, "notes": ["Whether the gap is direct is judged in the zone of the magnetic cell, which is twice as large as the crystal's primitive cell and folds its bands.", "HSE06 with spin–orbit coupling isn't set up here for magnets.", "Spin–orbit coupling, which is left out, splits a partly filled f shell, and may change this gap markedly.", "The remaining notes are on the crystal's structure and ground state.", "A partly filled 5f shell has several states in r²SCAN, and a calculation can end in one that is up to 0.1 eV per atom above the lowest, with another gap and another ranking of the magnetic orders. An order of the 5f electrons can distort a crystal far more here than it really does: in our tests it strained a cubic one by 3.5%.", "The ground state's moments on uranium are the spins alone, without the orbital moments that spin–orbit coupling brings. The real moments on uranium, and their order, may be quite different, or they may vanish.", "r²SCAN puts the filled 5f levels of uranium too high and the empty ones too low, so the real gap may be much wider than r²SCAN's.", "r²SCAN+rVV10 can choose the wrong magnetic order, or give one to a crystal that really has none."], "caution": "The crystal's structure or ground state is in some doubt; see the notes after the results.", "values": {"band_gap_eV": 1.73, "gap_type": "indirect", "least_direct_gap_eV": 1.78, "band_gap_with_spin_orbit_eV": null}, "structure": {"cell": {"a": 3.734, "b": 5.786, "c": 6.961, "alpha": 75.71, "beta": 75.07, "gamma": 89.75}, "sites": [["U", "1a", 0, 0, 0], ["S", "2i", 0.3416, 0.0987, 0.27], ["S", "2i", 0.3972, 0.7466, 0.2791], ["Cl", "1c", 0, 0.5, 0]], "relaxed_in": "r²SCAN+rVV10", "starting_structure": "a guess, made by putting other elements into another crystal's structure, and relaxing or resizing it with learned potentials"}, "ground_state": {"method": "r²SCAN+rVV10", "program": "dft", "energy_above_hull_meV_per_atom": 45, "band_gap_eV": 0.76, "band_gap_with_spin_orbit_eV": 0.61, "magnetic_order": "antiferromagnetic", "kind_of_order_is_decided_in_this_method": false}, "notes_on_the_results": {"notes": ["The remaining notes are on the crystal's structure and ground state.", "The crystal's relaxation began in space group C2/c with 12 atoms in the primitive cell, and didn't keep that symmetry.", "The magnetic order is undecided, since the lowest states are too close to rank with confidence.", "The gap depends on the order: in r²SCAN+rVV10 and on the same k-points, another state, with a net moment of 1.0 μB per formula unit, has a gap that is 0.16 eV narrower."]}, "run_times": {"this_property": ["HSE06 single point with band energies, with its SCF unconverged, 2 runs (12 atoms, 30 k-points, bands at 8 k-points, spin-polarised): 65 s to 1.9 min each on 16 vCPUs (AMD EPYC).", "PBEsol+U single point, 2 runs (12 atoms, 12 k-points, spin-polarised): 12 to 19 s each on 4 vCPUs (Intel Xeon).", "PBEsol+U search for the lowest filling of the orbitals (12 atoms, 12 k-points, spin-polarised, light settings): 41 s on 4 vCPUs (Intel Xeon).", "HSE06 single point with band energies (12 atoms, 30 k-points, bands at 8 k-points, spin-polarised): 8.1 min on 16 vCPUs (Intel Xeon).", "Together these used 3.1 vCPU-hours."]}}